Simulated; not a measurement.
{"formula": "Tl2HCl3", "space_group": "P-1", "property": "relaxed structure and formation energy", "method": {"name": "r²SCAN+rVV10", "program": "our DFT code"}, "notes": ["The values with spin–orbit coupling rest on a further run, with no atom moved. All the others leave it out. In our tests on six compounds, our DFT code and VASP differed by 0.01 eV per atom on average in the coupling's effect on the formation energy.", "The hull is built from a list of measured and predicted phases of these elements, in the same method. Most of those were relaxed by a learned potential and then loosely by DFT, which in a few left the potential's cell as it was.", "Without spin–orbit coupling, which lowers free atoms of Tl, Pb, Bi and Po, the cohesive energy is too high.", "A label such as Tl1 counts that element's sites, in the structure's order.", "The formation energy is relative to hcp Tl, H₂ molecules and Cl₂ molecules.", "Without spin–orbit coupling, the gap in r²SCAN+rVV10 of a halide of Tl or Pb is typically about 10% too narrow.", "With spin–orbit coupling a gap in r²SCAN+rVV10 is usually too narrow, so it needn't be nearer the real one than the gap without."], "caution": "Some of these results are doubtful; see the notes after them.", "values": {"formation_energy_eV_per_atom": -0.985, "energy_above_hull_meV_per_atom": 40, "cohesive_energy_eV_per_atom": 2.81, "band_gap_eV": 3.76, "gap_is_direct": false, "least_direct_gap_eV": 3.8, "density_g_per_cm3": 5.13, "volume_Å3_per_atom": 27.82, "magnetic_order": "none", "formation_energy_with_spin_orbit_eV_per_atom": -0.925, "band_gap_with_spin_orbit_eV": 3.45, "least_direct_gap_with_spin_orbit_eV": 3.49, "dimensions_of_bonding": 3, "is_polar": false, "nearest_neighbours_Å": {"H–Cl": 1.4, "Tl–Cl": 3.0}, "neighbours": {"Tl1": "7 Cl at 3.01 to 3.49 Å [1 more Cl at 3.63 Å]", "Tl2": "8 Cl at 3.00 to 3.58 Å [TlCl₈ cube]", "H": "2 Cl at 1.40 and 1.77 Å (175° apart)", "Cl1": "1 H at 1.77 Å and 5 Tl at 3.06 to 3.49 Å", "Cl2": "5 Tl (4 at 3.00 to 3.13 and 1 at 3.55 Å)", "Cl3": "1 H at 1.40 Å and 6 Tl at 3.41 to 3.63 Å"}, "shortest_distances_of_other_pairs_Å": {"Tl–Tl": 4.0}, "lowest_mixture_of_other_formulas": [{"formula": "TlHCl2", "space_group": "I4/mcm", "share_of_atoms": 0.667, "formation_energy_eV_per_atom": -0.93, "structure_is_by_analogy": true}, {"formula": "TlCl", "space_group": "Pm-3m", "share_of_atoms": 0.333, "formation_energy_eV_per_atom": -1.214, "structure_is_from": "the Materials Project"}], "energy_above_that_mixture_meV_per_atom": 40}, "structure": {"cell": {"a": 5.271, "b": 6.517, "c": 10.647, "alpha": 93, "beta": 113.85, "gamma": 86.91}, "sites": [["Tl", "2i", 0.1293, 0.2741, 0.3976], ["Tl", "2i", 0.1913, 0.271, 0.936], ["H", "2i", 0.3669, 0.6583, 0.3218], ["Cl", "2i", 0.195, 0.8056, 0.4098], ["Cl", "2i", 0.1787, 0.8109, 0.9056], ["Cl", "2i", 0.5058, 0.4754, 0.7448]], "relaxed_in": "r²SCAN+rVV10", "before_relaxation": {"source": "a calculated one from the Alexandria database", "space_group": "P-1", "cell": {"a": 6.245, "b": 6.43, "c": 10.021, "alpha": 93.17, "beta": 107.77, "gamma": 92.5}, "sites": [["Tl", "2i", 0.0838, 0.2724, 0.3826], ["Tl", "2i", 0.2327, 0.2603, 0.9535], ["H", "2i", 0.3528, 0.655, 0.3185], ["Cl", "2i", 0.1321, 0.7963, 0.3564], ["Cl", "2i", 0.1701, 0.7593, 0.9246], ["Cl", "2i", 0.4918, 0.4794, 0.7078]]}}, "notes_on_the_results": {"notes": ["DFT reaches this structure both by itself and after a learned potential has taken the relaxation's first steps. No distortion of lower symmetry was looked for, except any that an order of spins or orbitals brings, so the crystal may be unstable against one.", "The crystal's relaxation moved far from the starting structure.", "Through its 7 Cl, Tl1 shares a face with 1 Tl, edges with 9 Tl, and corners with 6 Tl. Through its 8 Cl, Tl2 shares faces with 3 Tl, edges with 7 Tl, and corners with 6 Tl.", "No moments survive from a start with parallel spins.", "The band gap is indirect, from a point near k = (0.27, 0.5, −0.54) to the zone-boundary point k = (0.5, 0.5, 0). The least direct gap lies at a point near k = (0.45, 0.51, 0.09). Here k is in the reciprocal axes of the conventional cell."], "on_the_method": {"known_error": "On compounds with a large volume per atom in our tests, it missed measured formation enthalpies by 0.06 eV per atom and volumes by 1.7% on average. Its competing phases and elements may have used any of our builds. Put on one zero, their energies agreed within 0.13 meV per atom in nine of ten, but about one magnetic run in fifty ended in another state."}}, "run_times": {"relaxation_and_ground_state": ["The learned potential PET-MAD, first guess at the structure, which DFT may not use (12 atoms): 13 s on 4 vCPUs (Intel Xeon).", "Our DFT code, r²SCAN+rVV10 single point, 2 runs (12 atoms, spin-polarised): 7 s (30 k-points) and 10 s (24 k-points) on 16 vCPUs (Intel Xeon).", "Our DFT code, r²SCAN+rVV10 single point (12 atoms, 18 k-points): 9 s on 4 vCPUs (Intel Xeon).", "Our DFT code, r²SCAN+rVV10 relaxation, 5 runs (12 atoms): from 6 s (30 k-points, 2 steps) to 12 s (30 k-points, 13 steps) on 16 vCPUs (Intel Xeon), summing to 45 s.", "Our DFT code, r²SCAN+rVV10 single point with band energies, 3 runs (12 atoms, 30 k-points): from 6 s (bands at 134 k-points) to 12 s (bands at 75 k-points) on 16 vCPUs, summing to 24 s.", "Our DFT code, r²SCAN+rVV10+SOC single point with band energies, 2 runs (12 atoms, 18 k-points): 14 s (bands at 16 k-points) and 15 s (with a search for the band edges over many further k-points) on 16 vCPUs (Intel Xeon).", "Together these used 32 vCPU-minutes."]}}